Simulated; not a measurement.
{"formula": "CsPd2Te3", "space_group": "P-3m1", "property": "relaxed structure and formation energy", "method": {"name": "r²SCAN+rVV10", "program": "dft"}, "notes": ["A learned potential took the relaxation's first steps, and DFT finished it. No distortion of lower symmetry was looked for, except any that an order of spins or orbitals brings, so the crystal may be unstable against one.", "The values with spin–orbit coupling rest on a further run, with no atom moved. All the others leave it out.", "The hull is built from a list of measured and predicted phases of these elements, in the same method. Most of those were relaxed by a learned potential and then loosely by DFT, which in a few left the potential's cell as it was.", "In our tests the cohesive energies of 22 transition metals missed by 0.4 eV per atom on average, and a compound carries its elements' errors in proportion.", "A label such as Pd1 counts that element's sites, in the structure's order.", "The formation energy is relative to bcc Cs, fcc Pd (ferromagnetic in r²SCAN+rVV10, unlike the real metal; the moments lower that metal by about 10 meV per Pd atom) and trigonal Te.", "Without spin–orbit coupling, a narrow gap in r²SCAN+rVV10 of a compound of Sb, Te, Hg or Tl can be too wide as well as too narrow."], "caution": "Some of these results are doubtful; see the notes after them.", "structure": {"cell": {"a": 7.924, "c": 7.253}, "sites": [["Cs", "2d", "1/3", "2/3", 0.3712], ["Pd", "1a", 0, 0, 0], ["Pd", "3e", 0.5, 0, 0], ["Te", "6i", 0.17, 0.83, 0.8158]], "relaxed_in": "r²SCAN+rVV10", "before_relaxation": {"source": "a calculated one, made by putting other elements into a structure from the Materials Project or the Crystallography Open Database and relaxing it with the learned potential PET-OMat", "space_group": "P-3m1", "cell": {"a": 8.121, "c": 7.509}, "sites": [["Cs", "2d", "1/3", "2/3", 0.3733], ["Pd", "1a", 0, 0, 0], ["Pd", "3e", 0.5, 0, 0], ["Te", "6i", 0.1707, 0.8293, 0.8287]]}}, "values": {"formation_energy_eV_per_atom": -0.629, "energy_above_hull_meV_per_atom": 23, "cohesive_energy_eV_per_atom": 3.49, "band_gap_eV": 0.52, "gap_is_direct": false, "least_direct_gap_eV": 0.76, "density_g_per_cm3": 6.13, "volume_Å3_per_atom": 32.87, "magnetic_order": "none", "formation_energy_with_spin_orbit_eV_per_atom": -0.62, "band_gap_with_spin_orbit_eV": 0.52, "least_direct_gap_with_spin_orbit_eV": 0.55, "dimensions_of_bonding": 3, "is_polar": false, "nearest_neighbours_Å": {"Pd–Te": 2.63, "Cs–Pd": 3.53}, "neighbours": {"Cs": "3 Pd at 3.53 Å and 9 Te (3 at 3.93 and 6 at 4.19 Å) [3 more Te at 4.61 Å]", "Pd1": "6 Te at 2.69 Å [PdTe₆ octahedron, angles 83 to 97°]", "Pd2": "4 Te at 2.63 Å and 2 Cs at 3.53 Å [PdTe₄ square, angles 85 to 95°]", "Te": "3 Pd (2 at 2.63 and 1 at 2.69 Å) and 3 Cs (1 at 3.93 and 2 at 4.19 Å)"}, "shortest_distances_of_other_pairs_Å": {"Pd–Pd": 3.96}, "lowest_mixture_of_other_formulas": [{"formula": "Cs2Pd3Te4", "space_group": "Fmmm", "share_of_atoms": 0.75, "formation_energy_eV_per_atom": -0.753, "structure_is_by_analogy": true}, {"formula": "PdTe2", "space_group": "P-3m1", "share_of_atoms": 0.25, "formation_energy_eV_per_atom": -0.349, "structure_is_from": "the Materials Project"}], "energy_above_that_mixture_meV_per_atom": 23}, "notes_on_the_results": {"notes": ["With a gap as narrow as this crystal's, r²SCAN+rVV10 can put the wrong valley lowest, as it does in Ge.", "Through its 6 Te, Pd1 shares edges with 6 Pd. Through its 4 Te, Pd2 shares edges with 2 Pd, and corners with 4 Pd (Pd–Te–Pd 98°). That count leaves out Cs.", "Another structure of this formula, one from Alexandria in space group R-3m, lies 11 meV per atom below the crystal. That structure has a formation energy of −0.640 eV per atom and 32.5 Å³ per atom, and is listed with 12 atoms in its primitive cell. On its own mesh of k-points, that structure's gap is 0.7 eV in r²SCAN+rVV10 (a full calculation, which looks between those k-points, may find it up to 1 eV narrower, or closed).", "No moments survive from a start with parallel spins.", "The band gap is indirect, from K to a point near k = (0.49, 0, 0.25). The least direct gap lies at a point near k = (0.46, 0, 0.17). Here k is in the reciprocal axes of the conventional cell."], "on_the_method": {"known_error": "On compounds with a large volume per atom in our tests, it missed measured formation enthalpies by 0.06 eV per atom and volumes by 1.7% on average. Its competing phases and elements may have used any of our builds. Put on one zero, their energies agreed within 0.13 meV per atom in nine of ten, but about one magnetic run in fifty ended in another state."}}, "run_times": {"relaxation_and_ground_state": ["The learned potential PET-MAD, first guess at the structure, which DFT may not use (12 atoms): 13 s on 4 vCPUs (Intel Xeon).", "r²SCAN+rVV10 single point, 2 runs (12 atoms): 12 s (48 k-points) and 24 s (3×3×3 k-mesh, spin-polarised) on 4 vCPUs (Intel Xeon).", "r²SCAN+rVV10 single point (12 atoms, 144 k-points): 3 s on one H100 GPU.", "r²SCAN+rVV10 single point (12 atoms, 5×5×5 k-mesh): 8 s on 16 vCPUs (AMD EPYC).", "r²SCAN+rVV10 relaxation (12 atoms, 4×4×4 k-mesh, 6 steps): 19 s on 4 vCPUs (Intel Xeon 6975P-C).", "r²SCAN+rVV10 single point with band energies (12 atoms, 80 k-points, bands at 53 k-points): 50 s on 4 vCPUs (Intel Xeon Platinum 8259CL).", "r²SCAN+rVV10 single point with band energies, 2 runs (12 atoms, 80 k-points): 3 s (bands at 12 k-points) and 3 s (bands at 29 k-points) on one H100 GPU.", "r²SCAN+rVV10+SOC single point with band energies (12 atoms, 48 k-points, bands at 10 k-points): 3 s on one H100 GPU.", "Together these used 10 vCPU-minutes and 12 s of an H100."]}}